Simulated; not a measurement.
{"formula": "KNa4GaO4", "space_group": "Pbca", "property": "Bader charges", "method": {"name": "r²SCAN, with Bader's analysis of the density", "program": "our DFT code", "known_error": "In our tests on over 100 crystals, our DFT code's and VASP's mean charges of an element differed by 0.01 e in the median, and by about 0.3 e at most, in perchlorates, where our DFT code's match a calculation with all the electrons."}, "notes": ["A Bader charge is not an oxidation state: in a salt it's usually smaller, and in an alloy it also counts how the atoms share the space.", "Our own script averages the atoms' charges, and gives any maximum of the density on a bond between two like atoms of a non-metal or metalloid to those atoms.", "The remaining notes are on the crystal's structure and ground state.", "The gap in r²SCAN is typically 20 to 30% too narrow, by our tests."], "values": {"mean_charges_e": {"K": 0.8, "Na": 0.85, "Ga": 1.75, "O": -1.49}, "mean_basin_volumes_Å3": {"K": 19.6, "Na": 9.1, "Ga": 9.1, "O": 19.9}}, "structure": {"cell": {"a": 5.936, "b": 18.667, "c": 10.432}, "sites": [["K", "8c", 0.0902, 0.0036, 0.1559], ["Na", "8c", 0.0674, 0.7484, 0.0744], ["Na", "8c", 0.0774, 0.6778, 0.3249], ["Na", "8c", 0.0964, 0.0668, 0.4436], ["Na", "8c", 0.1084, 0.1444, 0.6959], ["Ga", "8c", 0.2018, 0.1285, 0.9628], ["O", "8c", 0.1113, 0.6253, 0.5366], ["O", "8c", 0.1634, 0.5496, 0.8853], ["O", "8c", 0.201, 0.636, 0.1335], ["O", "8c", 0.2084, 0.7098, 0.8706]], "relaxed_in": "r²SCAN", "starting_structure": "a calculated one from the Materials Project"}, "ground_state": {"method": "r²SCAN", "program": "our DFT code", "energy_above_hull_meV_per_atom": 0, "magnetic_order": "none"}, "run_times": {"this_property": ["Our DFT code, r²SCAN single point with Bader charges (80 atoms, 36 k-points): 69 s on 16 vCPUs (Intel Xeon)."]}}